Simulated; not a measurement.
{"formula": "BaTa6O16", "space_group": "Amm2", "property": "phonon spectrum", "method": {"name": "harmonic phonons by finite displacements in r²SCAN", "program": "Our DFT code for the forces and phonopy 4.13 for the interpolation, with our own scripts for the force constants and sums", "known_error": "In our tests of r²SCAN, 11 of 136 crystals with a measured structure had an imaginary mode, and in 7 crystals whose lowest mode was at 20i to 73i cm⁻¹, VASP's lay within 9 cm⁻¹ of it."}, "notes": ["The force constants are from frozen waves at 9 distinct wavevectors, on a superlattice that is at least 15 Å across.", "The LO–TO splitting is from Born charges and ε∞ found by perturbation theory in our DFT code with r²SCAN.", "The optical frequencies at Γ are without the shift of the longitudinal modes.", "The zone's boundary is listed only where a wave doubles the cell.", "The dispersion's lines are in the reciprocal axes of the conventional cell, and run from Γ up to the wave that doubles the primitive cell. A point with * is interpolated, which is least sure for the lowest branches, and can make a real mode imaginary. At ζ = 0 the longitudinal modes have their shift for that direction.", "A negative frequency is an imaginary one.", "Wavevectors q are in the reciprocal axes of the conventional cell.", "The values leave out spin–orbit coupling.", "The remaining notes are on the crystal's structure and ground state.", "The gap in r²SCAN is typically 20 to 30% too narrow, by our tests."], "caution": "Some of these results are doubtful; see the notes after them.", "values": {"has_imaginary_modes": true, "most_imaginary_frequency_cm-1": -54, "most_imaginary_at": "Γ", "highest_frequency_cm-1": 979, "optical_frequencies_at_gamma_cm-1": [-54, -45, -39, 31, 40, 55, 80, 83, 86, 107, 114, 127, 135, 145, 154, 158, 170, 179, 183, 197, 201, 206, 211, 222, 228, 234, 253, 258, 265, 270, 279, 288, 294, 303, 310, 314, 318, 330, 330, 337, 339, 353, 355, 366, 388, 410, 450, 452, 456, 497, 510, 510, 523, 529, 546, 562, 570, 581, 617, 639, 686, 688, 821, 882, 891, 895], "highest_longitudinal_frequency_at_gamma_cm-1": 954, "frequencies_at_zone_boundary_cm-1": {"q = (0, 0, 1)": [-51, -45, -33, 22, 32, 52, 52, 53, 64, 80, 90, 107, 116, 125, 134, 135, 143, 151, 167, 170, 183, 188, 195, 195, 203, 207, 212, 222, 243, 250, 253, 271, 276, 280, 285, 308, 313, 314, 315, 329, 334, 337, 339, 344, 354, 358, 402, 419, 435, 440, 446, 480, 485, 492, 526, 532, 546, 549, 569, 580, 630, 645, 668, 680, 703, 797, 894, 894, 950], "q = (0, 1/2, 1/2)": [-50, -46, -35, 23, 46, 50, 53, 60, 67, 85, 96, 107, 109, 113, 124, 130, 149, 159, 170, 171, 183, 184, 196, 197, 207, 212, 220, 234, 244, 245, 257, 266, 271, 274, 295, 296, 306, 317, 319, 326, 334, 339, 346, 349, 356, 364, 376, 401, 442, 443, 449, 491, 498, 502, 516, 517, 538, 546, 569, 593, 594, 642, 677, 691, 769, 795, 884, 903, 916], "q = (1/2, 1/2, 1/2)": [-38, 69, 84, 88, 102, 107, 107, 112, 115, 124, 127, 139, 157, 166, 175, 180, 200, 201, 208, 221, 223, 232, 233, 244, 252, 265, 279, 282, 291, 295, 301, 306, 314, 320, 321, 331, 332, 334, 350, 368, 371, 389, 396, 409, 412, 418, 435, 437, 438, 445, 459, 464, 489, 495, 513, 568, 592, 635, 641, 649, 666, 682, 694, 877, 905, 919, 955, 968, 974], "q = (1/2, 0, 1)": [22, 57, 71, 90, 93, 94, 105, 118, 122, 132, 138, 146, 152, 164, 179, 184, 193, 195, 199, 220, 224, 231, 242, 246, 259, 264, 272, 280, 292, 299, 301, 309, 310, 310, 324, 330, 337, 371, 371, 372, 375, 376, 382, 396, 398, 408, 430, 434, 438, 445, 448, 461, 495, 514, 517, 569, 580, 640, 643, 655, 655, 685, 695, 880, 907, 911, 954, 966, 979], "q = (1/2, 0, 0)": [23, 47, 60, 77, 88, 93, 113, 132, 134, 137, 139, 140, 142, 168, 169, 184, 185, 190, 213, 221, 221, 233, 241, 249, 253, 267, 278, 281, 294, 294, 300, 307, 308, 310, 317, 319, 326, 333, 352, 361, 375, 383, 388, 409, 414, 417, 437, 440, 440, 445, 447, 458, 495, 517, 522, 563, 568, 635, 642, 654, 669, 682, 695, 873, 909, 923, 958, 967, 969]}, "dispersion_cm-1": {"(ζ, 0, 0)": {"ζ = 0": [-47, -45, -20, 0, 0, 0, 40, 47, 55, 80, 83, 107, 114, 120, 127, 145, 154, 158, 170, 179, 183, 197, 201, 206, 211, 222, 227, 234, 251, 258, 265, 270, 279, 288, 294, 303, 310, 312, 314, 330, 330, 337, 337, 353, 355, 366, 388, 409, 410, 450, 456, 467, 497, 510, 510, 525, 529, 553, 562, 581, 617, 639, 686, 688, 821, 882, 891, 895, 898], "ζ = 1/4": [40, 46, 50, 79, 86, 109, 110, 125, 130, 134, 135, 159, 164, 165, 170, 171, 183, 191, 196, 200, 208, 209, 211, 214, 226, 228, 231, 246, 247, 251, 257, 269, 280, 290, 295, 309, 315, 335, 338, 346, 355, 369, 386, 386, 406, 413, 414, 416, 438, 447, 454, 478, 483, 522, 535, 572, 576, 609, 612, 646, 659, 680, 681, 786, 869, 905, 924, 932, 937], "ζ = 1/2": [23, 47, 60, 77, 88, 93, 113, 132, 134, 137, 139, 140, 142, 168, 169, 184, 185, 190, 213, 221, 221, 233, 241, 249, 253, 267, 278, 281, 294, 294, 300, 307, 308, 310, 317, 319, 326, 333, 352, 361, 375, 383, 388, 409, 414, 417, 437, 440, 440, 445, 447, 458, 495, 517, 522, 563, 568, 635, 642, 654, 669, 682, 695, 873, 909, 923, 958, 967, 969]}, "(0, ζ, 0)": {"ζ = 0": [-54, -45, -39, 0, 0, 0, 31, 44, 55, 82, 83, 86, 107, 114, 131, 135, 154, 157, 170, 175, 183, 190, 197, 206, 207, 222, 229, 234, 253, 255, 258, 270, 276, 288, 294, 298, 303, 314, 318, 319, 330, 337, 339, 344, 355, 366, 369, 388, 431, 452, 456, 493, 497, 510, 518, 523, 529, 546, 570, 581, 596, 639, 686, 687, 778, 822, 882, 891, 896], "ζ = 1/2*": [-50, -46, -35, 23, 43, 47, 54, 55, 81, 84, 87, 103, 108, 113, 122, 138, 147, 153, 168, 180, 184, 190, 197, 202, 209, 213, 219, 220, 244, 250, 253, 265, 274, 278, 290, 300, 307, 316, 318, 326, 334, 338, 344, 347, 356, 364, 386, 394, 435, 442, 464, 481, 498, 502, 516, 519, 538, 546, 569, 590, 598, 642, 678, 689, 778, 790, 885, 895, 917], "ζ = 1": [-51, -45, -33, 22, 32, 52, 52, 53, 64, 80, 90, 107, 116, 125, 134, 135, 143, 151, 167, 170, 183, 188, 195, 195, 203, 207, 212, 222, 243, 250, 253, 271, 276, 280, 285, 308, 313, 314, 315, 329, 334, 337, 339, 344, 354, 358, 402, 419, 435, 440, 446, 480, 485, 492, 526, 532, 546, 549, 569, 580, 630, 645, 668, 680, 703, 797, 894, 894, 950]}, "(0, 0, ζ)": {"ζ = 0": [-54, -45, -39, 0, 0, 0, 31, 40, 55, 80, 86, 88, 107, 118, 127, 135, 145, 158, 159, 177, 179, 197, 201, 206, 211, 216, 229, 234, 253, 255, 265, 270, 278, 279, 288, 294, 310, 314, 318, 328, 330, 330, 337, 339, 353, 361, 372, 410, 428, 450, 452, 497, 508, 510, 523, 529, 546, 548, 562, 570, 617, 639, 671, 688, 704, 821, 882, 895, 954], "ζ = 1/2*": [-51, -45, -35, 21, 31, 43, 47, 54, 69, 70, 91, 96, 102, 115, 126, 142, 144, 154, 161, 169, 186, 194, 197, 208, 210, 216, 218, 224, 240, 248, 257, 271, 281, 282, 292, 301, 303, 314, 319, 325, 329, 338, 341, 342, 350, 359, 388, 415, 430, 446, 449, 490, 495, 497, 525, 531, 546, 549, 570, 573, 621, 641, 670, 685, 704, 811, 888, 894, 952], "ζ = 1": [-51, -45, -33, 22, 32, 52, 52, 53, 64, 80, 90, 107, 116, 125, 134, 135, 143, 151, 167, 170, 183, 188, 195, 195, 203, 207, 212, 222, 243, 250, 253, 271, 276, 280, 285, 308, 313, 314, 315, 329, 334, 337, 339, 344, 354, 358, 402, 419, 435, 440, 446, 480, 485, 492, 526, 532, 546, 549, 569, 580, 630, 645, 668, 680, 703, 797, 894, 894, 950]}}, "density_of_states": {"bin_width_cm-1": 50, "percent_of_modes": [2, 7, 10, 10, 11, 9, 10, 7, 8, 5, 3, 4, 3, 4, 0, 0, 1, 2, 3, 2], "percent_imaginary": 0.5}, "mean_frequency_cm-1": null, "zero_point_energy_meV_per_atom": null, "vibrational_entropy_J_per_K_mol_atoms": null, "isochoric_heat_capacity_J_per_K_mol_atoms": null}, "structure": {"cell": {"a": 3.882, "b": 10.283, "c": 15.124}, "sites": [["Ba", "2a", 0, 0, -0.0001], ["Ta", "2b", 0.5, 0, 0.1943], ["Ta", "2b", 0.5, 0, 0.4074], ["Ta", "4e", 0.5, 0.1852, 0.5848], ["Ta", "4e", 0.5, 0.1858, 0.8334], ["O", "2a", 0, 0, 0.1856], ["O", "2a", 0, 0, 0.4032], ["O", "2b", 0.5, 0, 0.5427], ["O", "2b", 0.5, 0, 0.8777], ["O", "4d", 0, 0.1763, 0.8515], ["O", "4d", 0, 0.1908, 0.5812], ["O", "4e", 0.5, 0.1225, 0.2944], ["O", "4e", 0.5, 0.1269, 0.0951], ["O", "4e", 0.5, 0.1504, 0.7112], ["O", "4e", 0.5, 0.1983, 0.4473]], "relaxed_in": "r²SCAN", "starting_structure": "a calculated one from the Materials Project"}, "ground_state": {"method": "r²SCAN", "program": "our DFT code", "energy_above_hull_meV_per_atom": 7, "magnetic_order": "none"}, "notes_on_the_results": {"notes": ["There are imaginary modes at 4 of the 9 wavevectors that were calculated. The lowest calculated mode is 54i cm⁻¹ at Γ. It has 88% of its kinetic energy on Ta and 10% on O, and moves the atoms mostly along a. Ta moves furthest. So the crystal would distort at 0 K, unless zero-point motion prevents it. Heat can make such a structure stable, which harmonic phonons can't show.", "The sums over the modes don't count as values, since they need every mode to be real. With every imaginary mode, which is 0.5% of all, taken as a real one of the same size, the sums over the zone give a mean frequency of 357 cm⁻¹, a zero-point energy of 66.3 meV per atom, and at 298 K an entropy of 21.0 and a heat capacity of 19.1 J/(K·mol of atoms)."]}, "run_times": {"this_property": ["Our DFT code, r²SCAN single point (23 atoms, 96 k-points): 37 s on 4 vCPUs (AMD EPYC).", "Our DFT code, r²SCAN single point, 274 runs: from 12 s (23 atoms, 96 k-points) to 2.2 min (92 atoms, 24 k-points) on 16 vCPUs, summing to 3.4 h.", "Our DFT code, r²SCAN DFPT permittivity and Born charges with their ground state (23 atoms, 40 k-points, further k-points of its own for the field's response): 34 s on 16 vCPUs (AMD EPYC).", "phonopy, phonon spectrum and thermal properties from given force constants (23 atoms): 7 s on 4 vCPUs (AMD EPYC).", "phonopy, phonon density of states from given force constants (23 atoms): 3 s on 4 vCPUs (AMD EPYC).", "phonopy, phonon dispersion from given force constants (23 atoms): 2 s on 4 vCPUs (AMD EPYC).", "Together these used 54 vCPU-hours."]}}